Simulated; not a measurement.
{"formula": "LaBi5O9", "space_group": "Cm", "property": "Raman spectrum", "method": {"name": "harmonic modes at Γ, from force constants by displacements in r²SCAN+rVV10, and Born charges and Raman tensors by perturbation theory in r²SCAN, with Placzek's formula for a powder's areas at 532 nm and 300 K, off resonance", "program": "The DFT code, with our own scripts for the modes, their symmetries and their areas", "known_error": "In our tests on 40 insulators, half of 110 measured Raman lines were met within 1.4%, and nine in ten within 7%; none of those crystals had an imaginary mode at Γ."}, "notes": ["Strongest means of largest area. Widths aren't calculated, and a narrow line may stand taller.", "A mode whose frequency is imaginary or zero has no Raman strength.", "Only a few kinds of bond are examined in naming a mode's motion, so it may also stretch others.", "A negative frequency is an imaginary one.", "Wavevectors q are in the reciprocal axes of the conventional cell.", "The vibrations are calculated without spin–orbit coupling, which can shift them with such heavy atoms.", "The remaining notes are on the crystal's structure and ground state.", "The gap in r²SCAN+rVV10 is typically 20 to 30% too narrow, by our tests."], "caution": "Some of these results are doubtful; see the notes after them.", "structure": {"cell": {"a": 18.473, "b": 3.961, "c": 6.846, "beta": 98.03}, "sites": [["La", "2a", 0, 0, 0], ["Bi", "2a", 0.1599, 0, 0.4016], ["Bi", "2a", 0.3272, 0, 0.0728], ["Bi", "2a", 0.4803, 0, 0.4946], ["Bi", "2a", 0.6643, 0, 0.8846], ["Bi", "2a", 0.8245, 0, 0.6166], ["O", "2a", 0.0476, 0, 0.3578], ["O", "2a", 0.1445, 0, 0.057], ["O", "2a", 0.2649, 0, 0.7663], ["O", "2a", 0.3588, 0, 0.4563], ["O", "2a", 0.4444, 0, 0.1355], ["O", "2a", 0.5501, 0, 0.8433], ["O", "2a", 0.6513, 0, 0.5548], ["O", "2a", 0.8562, 0, 0.9504], ["O", "2a", 0.9434, 0, 0.651]], "relaxed_in": "r²SCAN+rVV10", "starting_structure": "a calculated one from the Materials Project"}, "values": {"lines_allowed_by_symmetry": 42, "strongest_line_cm-1": null, "strongest_line_percent_of_area": null, "strongest_line_efficiency_1e-9_per_cm_per_sr": null, "total_efficiency_1e-9_per_cm_per_sr": null, "lines": [{"frequency_cm-1": -62, "symmetry": "A″", "area_percent_of_strongest": null, "kinetic_energy_and_motion": "Bi 67%, O 31%"}, {"frequency_cm-1": 45, "symmetry": "A″", "area_percent_of_strongest": null, "kinetic_energy_and_motion": "Bi 93%"}, {"frequency_cm-1": 51, "symmetry": "A′", "area_percent_of_strongest": null, "kinetic_energy_and_motion": "Bi 79%"}, {"frequency_cm-1": 51, "symmetry": "A′", "area_percent_of_strongest": null, "kinetic_energy_and_motion": "Bi 91%"}, {"frequency_cm-1": 63, "symmetry": "A″", "area_percent_of_strongest": null, "kinetic_energy_and_motion": "Bi 95%"}, {"frequency_cm-1": 68, "symmetry": "A″", "area_percent_of_strongest": null, "kinetic_energy_and_motion": "Bi 84%"}, {"frequency_cm-1": 80, "symmetry": "A′", "area_percent_of_strongest": null, "kinetic_energy_and_motion": "Bi 89%"}, {"frequency_cm-1": 81, "symmetry": "A′", "area_percent_of_strongest": null, "kinetic_energy_and_motion": "Bi 74%, O 19%"}, {"frequency_cm-1": 95, "symmetry": "A′", "area_percent_of_strongest": null, "kinetic_energy_and_motion": "Bi 70%, La 20%"}, {"frequency_cm-1": 97, "symmetry": "A″", "area_percent_of_strongest": null, "kinetic_energy_and_motion": "La 48%, Bi 39%"}, {"frequency_cm-1": 108, "symmetry": "A′", "area_percent_of_strongest": null, "kinetic_energy_and_motion": "Bi 81%"}, {"frequency_cm-1": 116, "symmetry": "A′", "area_percent_of_strongest": null, "kinetic_energy_and_motion": "Bi 67%, O 20%"}, {"frequency_cm-1": 117, "symmetry": "A″", "area_percent_of_strongest": null, "kinetic_energy_and_motion": "O 58%, La 23%, Bi 19%"}, {"frequency_cm-1": 130, "symmetry": "A′", "area_percent_of_strongest": null, "kinetic_energy_and_motion": "Bi 49%, O 28%, La 23%"}, {"frequency_cm-1": 154, "symmetry": "A′", "area_percent_of_strongest": null, "kinetic_energy_and_motion": "Bi 54%, O 36%"}, {"frequency_cm-1": 163, "symmetry": "A″", "area_percent_of_strongest": null, "kinetic_energy_and_motion": "O 88%; stretches Bi–O"}, {"frequency_cm-1": 166, "symmetry": "A′", "area_percent_of_strongest": null, "kinetic_energy_and_motion": "Bi 72%"}, {"frequency_cm-1": 178, "symmetry": "A′", "area_percent_of_strongest": null, "kinetic_energy_and_motion": "O 40%, La 33%, Bi 28%"}, {"frequency_cm-1": 195, "symmetry": "A′", "area_percent_of_strongest": null, "kinetic_energy_and_motion": "O 65%, La 20%"}, {"frequency_cm-1": 219, "symmetry": "A″", "area_percent_of_strongest": null, "kinetic_energy_and_motion": "O 94%; stretches Bi–O"}, {"frequency_cm-1": 222, "symmetry": "A′", "area_percent_of_strongest": null, "kinetic_energy_and_motion": "O 74%, Bi 24%"}, {"frequency_cm-1": 246, "symmetry": "A″", "area_percent_of_strongest": null, "kinetic_energy_and_motion": "O 95%"}, {"frequency_cm-1": 248, "symmetry": "A′", "area_percent_of_strongest": null, "kinetic_energy_and_motion": "O 84%"}, {"frequency_cm-1": 277, "symmetry": "A′", "area_percent_of_strongest": null, "kinetic_energy_and_motion": "O 93%"}, {"frequency_cm-1": 284, "symmetry": "A′", "area_percent_of_strongest": null, "kinetic_energy_and_motion": "O 93%"}, {"frequency_cm-1": 305, "symmetry": "A′", "area_percent_of_strongest": null, "kinetic_energy_and_motion": "O 93%"}, {"frequency_cm-1": 319, "symmetry": "A″", "area_percent_of_strongest": null, "kinetic_energy_and_motion": "O 96%"}, {"frequency_cm-1": 324, "symmetry": "A′", "area_percent_of_strongest": null, "kinetic_energy_and_motion": "O 97%; stretches Bi–O"}, {"frequency_cm-1": 345, "symmetry": "A″", "area_percent_of_strongest": null, "kinetic_energy_and_motion": "O 98%; stretches Bi–O"}, {"frequency_cm-1": 355, "symmetry": "A′", "area_percent_of_strongest": null, "kinetic_energy_and_motion": "O 99%; stretches Bi–O"}, {"frequency_cm-1": 367, "symmetry": "A″", "area_percent_of_strongest": null, "kinetic_energy_and_motion": "O 97%; stretches Bi–O"}, {"frequency_cm-1": 377, "symmetry": "A″", "area_percent_of_strongest": null, "kinetic_energy_and_motion": "O 100%; stretches Bi–O"}, {"frequency_cm-1": 390, "symmetry": "A′", "area_percent_of_strongest": null, "kinetic_energy_and_motion": "O 97%; stretches Bi–O"}, {"frequency_cm-1": 410, "symmetry": "A′", "area_percent_of_strongest": null, "kinetic_energy_and_motion": "O 99%; stretches Bi–O"}, {"frequency_cm-1": 416, "symmetry": "A′", "area_percent_of_strongest": null, "kinetic_energy_and_motion": "O 98%; stretches Bi–O"}, {"frequency_cm-1": 424, "symmetry": "A′", "area_percent_of_strongest": null, "kinetic_energy_and_motion": "O 99%; stretches Bi–O"}, {"frequency_cm-1": 435, "symmetry": "A″", "area_percent_of_strongest": null, "kinetic_energy_and_motion": "O 99%; stretches Bi–O"}, {"frequency_cm-1": 460, "symmetry": "A′", "area_percent_of_strongest": null, "kinetic_energy_and_motion": "O 98%; stretches Bi–O"}, {"frequency_cm-1": 474, "symmetry": "A′", "area_percent_of_strongest": null, "kinetic_energy_and_motion": "O 97%; stretches Bi–O"}, {"frequency_cm-1": 504, "symmetry": "A′", "area_percent_of_strongest": null, "kinetic_energy_and_motion": "O 97%; stretches Bi–O"}, {"frequency_cm-1": 552, "symmetry": "A′", "area_percent_of_strongest": null, "kinetic_energy_and_motion": "O 96%; stretches Bi–O"}, {"frequency_cm-1": 611, "symmetry": "A′", "area_percent_of_strongest": null, "kinetic_energy_and_motion": "O 95%; stretches Bi–O"}], "optical_modes_by_where_symmetry_allows_them": {"Raman and infrared": "28A′ + 14A″"}, "mean_electronic_permittivity": 5.9}, "ground_state": {"method": "r²SCAN+rVV10", "program": "dft", "energy_above_hull_meV_per_atom": 73, "magnetic_order": "none"}, "notes_on_the_results": {"notes": ["Its lines under 50 cm⁻¹ aren't counted among the strongest, in the shares or in the efficiencies. They lie close to the laser's own line, and their areas go nearly as the inverse square of an unsure frequency. As calculated, and in percent of the strongest line above 50 cm⁻¹, the area is 16 at 45 cm⁻¹.", "By the unsettled areas, the line of largest area above 50 cm⁻¹, at 108 cm⁻¹ and of symmetry A′, has an efficiency of 1100 × 10⁻⁹ per cm and steradian, and 23% of the area of all the transverse lines above 50 cm⁻¹. Together, they have 4759 × 10⁻⁹ per cm and steradian.", "No strongest line or area counts as a value, since the structure is unstable as calculated.", "In the vibration at 108 cm⁻¹, with the largest move of an atom taken as 0.1 Å, the first-order changes of length include −0.01 to +0.08 Å for Bi–O (2.05 to 2.45 Å long, and changing most at 2.25) and −0.02 to +0.07 Å for La–O (2.47 to 2.64 Å long, and changing most at 2.48).", "For the three strongest lines above 50 cm⁻¹ by the unsettled areas, the sites with at least 15% of the kinetic energy are: Bi5 (34%) and Bi1 (19%) in the A′ line at 108 cm⁻¹; O1 (46%) and O6 (23%) in the A′ line at 611 cm⁻¹; Bi2 (29%), Bi5 (28%) and Bi1 (20%) in the A′ line at 51 cm⁻¹. An element's sites are numbered in the structure's order.", "With a least direct gap of only 1.50 eV in r²SCAN+rVV10, the Raman strengths are rough, and in our test a gap of 1.2 eV gave ZnO the wrong strongest line. They grow fast as a gap narrows, so any error in the gap shows in them, and a laser of 2.33 eV that is near the real gap, or above it, gives other strengths, by resonance.", "An imaginary frequency means that in r²SCAN+rVV10 the crystal would distort along that vibration. Moving the atoms along the vibration at 62i cm⁻¹ would lower the space group to P1.", "Polar modes are given at their transverse frequencies, with only the Raman area that is scattered within about 15 cm⁻¹ of those. Their longitudinal and oblique waves scatter at other frequencies, up to 630 cm⁻¹, and are left out of the lines, the total and the shares.", "Its harmonic spectrum, by frozen waves, has a mode of 68i cm⁻¹ at q = (1/2, 1/2, 0), so the crystal may distort at 0 K, and all of this is for the undistorted structure.", "The remaining notes are on the crystal's structure and ground state.", "The crystal's relaxation moved far from the starting structure."]}, "run_times": {"this_property": ["r²SCAN+rVV10 finite-difference Γ-point phonons with their ground state (15 atoms, 135 k-points): 7.9 min on 16 vCPUs (AMD EPYC).", "r²SCAN DFPT permittivity and Born charges with their ground state (15 atoms, 135 k-points, further k-points of its own for the field's response): 4 s on one H100 GPU.", "r²SCAN DFPT Raman tensors and χ⁽²⁾ with their ground state (15 atoms, 48 k-points, 243-point k-mesh for the density and further k-points of its own for the field's response): 66 s on 16 vCPUs (AMD EPYC).", "Together these used 2.4 vCPU-hours and 4 s of an H100."]}}